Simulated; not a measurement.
{"formula": "AgWO4", "space_group": "P2/c", "property": "magnetic ordering temperature, exchange couplings and magnons", "method": {"name": "r²SCAN fit to collinear orders' energies, with a classical Monte Carlo", "program": "The DFT code and UppASD 6.0.2", "known_error": "Our tests had too few crystals with such spins to give its error."}, "notes": ["These values belong to the calculated collinear order, which may well not be the real one, and another order would have others.", "The couplings are from the energies of collinear orders, with the relaxed crystal held. 21 runs were made, in cells of up to 24 atoms. The k-meshes have 60 to 120 points.", "The Curie–Weiss temperature is much rougher than an ordering temperature, and can have the wrong sign where couplings compete.", "A coupling's neighbours are the number of such pairs that an atom of its first site has, on average.", "With the same couplings, quantum spins S would have mean-field and Curie–Weiss temperatures (S + 1)/S times as large as these classical ones.", "The values leave out spin–orbit coupling.", "The remaining notes are on the crystal's structure and ground state.", "r²SCAN can choose the wrong magnetic order, or give one to a crystal that really has none."], "caution": "Some of these results are doubtful; see the notes after them.", "structure": {"cell": {"a": 4.969, "b": 6.103, "c": 4.991, "beta": 93.4}, "sites": [["Ag", "2e", 0, 0.1812, 0.25], ["W", "2f", 0.5, 0.6685, 0.25], ["O", "4g", 0.2573, 0.1446, 0.5952], ["O", "4g", 0.2978, 0.4045, 0.0483]], "relaxed_in": "r²SCAN", "starting_structure": "a calculated one from the Open Quantum Materials Database"}, "values": {"neel_temperature_K": null, "mean_field_temperature_K": null, "curie_weiss_temperature_K": -48, "model_keeps_the_order": null, "magnon_bandwidth_meV": null, "mean_spins_with_what_they_induce_μB": {"Ag": 0.9}, "chief_couplings": [{"pair": "Ag–Ag", "distance_Å": 3.33, "neighbours": 2, "spins": "parallel", "J_meV": 2.6}, {"pair": "Ag–Ag", "distance_Å": 4.62, "neighbours": 2, "spins": "parallel", "J_meV": 0.77}, {"pair": "Ag–Ag", "distance_Å": 4.99, "neighbours": 2, "spins": "parallel", "J_meV": -1.83}, {"pair": "Ag–Ag", "distance_Å": 5.86, "neighbours": 2, "spins": "opposed", "J_meV": -1.07}, {"pair": "Ag–Ag", "distance_Å": 6.68, "neighbours": 2, "spins": "opposed", "J_meV": -1.99}, {"pair": "Ag–Ag", "distance_Å": 6.83, "neighbours": 2, "spins": "opposed", "J_meV": -4.73}]}, "ground_state": {"method": "r²SCAN", "program": "dft", "energy_above_hull_meV_per_atom": 44, "magnetic_order": "antiferromagnetic"}, "notes_on_the_results": {"notes": ["They are fitted to E = −Σ J e·e over pairs of unit vectors, so a positive J favours parallel spins. There are 8 couplings, out to 6.8 Å, which take in those of longer bonds. Of the couplings, 2 are too small to tell from none, and taken as none. The fit has no separate term for one bond within that reach, at 6.11 Å, so its coupling is either missing or taken in by others. The fit misses the energies by 0.65 meV per spin, where those energies span 18 meV per spin. So large a misfit could hide weak couplings that matter, so the results are rough. Divalent silver is like divalent copper, for which KCuF₃ came out over four times too warm, and it has hardly been tested here.", "All of one atom's couplings add up to: Ag +18.6 meV. In such a sum each counts as positive where it favours this order. In the model, parallel spins lie 16 meV per spin above this order, with the structure held.", "Cooled in UppASD, the model ends in a spiral or canted state, 0.28 meV per spin below this order. That gain is 2.9% of the cooled state's energy. In that state the Ag–Ag pairs at 3.33 Å that are parallel in this order have a mean cosine of +0.71, and the Ag–Ag pairs at 4.99 Å that are parallel in this order have a mean cosine of 0.00. The gain is under twice what the fit misses its own energies by, so it doesn't show which state is really lower.", "In a classical Monte Carlo (UppASD) the cooled state orders at 45 K, against 73 K in mean field. Since that state isn't the collinear order that was calculated, neither of its temperatures is given as a value.", "The remaining notes are on the crystal's structure and ground state.", "Without a U, the gap in r²SCAN of a compound with moments on an open d shell can be several times too narrow."]}, "run_times": {"this_property": ["r²SCAN single point, 19 runs (24 atoms, spin-polarised): from 9 s to 34 s (both of those: 72 k-points) on 16 vCPUs, summing to 5.1 min.", "r²SCAN single point, 2 runs (12 atoms, 120 k-points, spin-polarised): 23 to 25 s each on 4 vCPUs.", "UppASD, classical Heisenberg Monte Carlo temperature scan with the model's ground state (4 spins and 24 couplings per cell, supercells of some thousands of spins): 35 s on 16 vCPUs (AMD EPYC).", "Together these used 95 vCPU-minutes."]}}